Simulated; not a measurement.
{"step": "RhCl3* + H* → RhCl2* + HCl*", "covered_by": "H*, 12 in the cell, or 11.9 a nm²", "face": "RhAl(110)", "about": "Part of a network of reactions for the thermal atomic layer deposition of RhAl on itself. The slab was cut from the crystal at rev-vdW-DF2's lattice (a = 2.990 Å), and is 6.4 Å thick, with its lowest 50% of atoms held and Al and Rh outermost. In rev-vdW-DF2 it had the lowest surface energy of 8 endings of 5 low-index faces that aren't polar, each in its smallest cell, at chemical potentials midway between those of the film's equilibria with its two neighbouring solids. In rev-vdW-DF2's tests of this slab with Cl, CO and an adatom, a finer k-mesh than the energies' moved an energy of adsorption by up to 0.04 eV (2.3%), a wider cell (where the site was the same) by 0.009 eV (0.5%), and more held layers by 0.06 eV (3.7%), where the percentages are of those energies' mean size.", "method": "Plane-wave PAW DFT in our DFT code. rev-vdW-DF2 made the structures and vibrations, from starts that learned potentials proposed, and r²SCAN+rVV10, optB88-vdW and RPBE are single points on those structures. optB88-vdW is close kin to rev-vdW-DF2, so their agreement shows little. RPBE has no dispersion, so it binds large fragments too weakly, to the slab and to each other. A star marks what is adsorbed. Energies are electronic, with no zero-point energy unless they say so. PET-MAD ran with D3 dispersion. The slab is Al32Rh32, with its lowest 32 atoms held, in a cell of 1.01 nm² by 22.5 Å, with a dipole correction. Its k-mesh is 2×2 shifted for structures and 3×3 for energies, which are extrapolated from a Gaussian smearing of 0.2 eV. Each energy had a search for lower electronic states. rev-vdW-DF2's also tested for a magnet, and the other methods have spin only where it found one. In a bond or a structure the slab's atoms are marked (s) and the layer's (l), and z is from the slab's highest atom under the layer alone. Atoms count as bonded within 1.22 times the sum of their covalent radii plus 0.1 Å, and hollows of different stacking aren't told apart. Wavenumbers are with the slab held still, so by the reduced mass the stretch of a bond to one of its atoms is too low, by up to about half where that atom is much the lighter. The layer is held still too, so the stretch of a heavy atom's bond to one of its light atoms can be several times too low. The layer's copies are spectators, and whatever the equation names is added to them. Every structure has that same count, which stay whole on the slab but are arranged anew, and its energy is taken against the layer alone, as its own search arranged it, which needn't be the lowest way. What is added can squeeze the spectators into the rest of a small cell, which can cost more than on a wide face at this coverage. Only a metal atom that is added, bare or in a complex, may bond to spectators, and not if one of its ligands is their like. Any other bond to one counts as another species, and so as another step. Whether such a layer would form, or last at a process's temperature, isn't tested here. Each reactant and product is at its lowest found, in a cell of its own with the whole layer. But RhCl3* was sought by landing the free molecule, so a lower form may lie behind a barrier. A path may pass through such a form, and the values still count from the given one.", "the_layer_alone_in_rev-vdW-DF2": {"copies_by_their_bonds": {"H to 1 Rh": 8, "H to 1 Al and 1 Rh": 4}}, "search": "The learned potential PET-MAD began 18 scans and 40 guesses with the bonds half made, tried tops in 64 further arrangements of the spectators, and refined the lowest. DFT tried 2 of its lowest paths, and a lower one may exist. Moves between sites, of the spectators too, are taken to be faster than the step.", "known_errors": ["Against 15 barriers of small molecules on Ru, Rh, Ir and NiAl, derived from measurements (three are those of functionals that match molecular beams, one of them RPBE), the mean absolute error was 0.41 eV (46% of the mean size) in rev-vdW-DF2, 0.50 (55%) in r²SCAN+rVV10, 0.35 (39%) in optB88-vdW and 0.16 (18%) in RPBE. On average rev-vdW-DF2 put the 7 from the gas 0.56 eV (77%) too low, the 5 splittings on the surface 0.29 eV (31%) too low and the 3 recombinations 0.28 eV (22%) too high. In rev-vdW-DF2, 29 differences between them of over 0.2 eV (0.87 on average) were 58% off, and 86% had the right sign. So rev-vdW-DF2 missed our pass mark (0.2 eV and 25%, with differences under 50% off and 85% right in sign). RPBE met it. Trends between faces are barely tested. No measured case had a halogen, a precursor or a large ligand, or was on Mo or a silicide.", "In all 26 whole reactions that were checked against tabulated enthalpies (of metal halides, carbonyls and RuO₄), all four methods put the way from the gaseous precursor to the film too far uphill, by a mean 1.6 to 1.9 eV a molecule (47% to 57% of the mean size). Their spread doesn't show this error, and how it's shared among the steps is unknown.", "That check is of clean faces. Among spectators only two values were checked, water's binding among O on Ru and CO's barrier to burning among O on Rh (with 0.44 of a layer, against the measured 0.5), and the mean absolute error was 0.18 eV (20% of the mean size) in rev-vdW-DF2, 0.33 (37%) in r²SCAN+rVV10, 0.18 (21%) in optB88-vdW and 0.27 (30%) in RPBE. These are too few for a pass.", "A lower arrangement may exist. A fragment that is no step's reactant has seldom had such a start.", "Of 161 random states and tops on covered faces, a search twice as long from another seed found one lower by over 0.1 eV for 29 (18%), by 1.12 eV at most, and only a higher one for 25. It found one for 1 of the 2 that had none.", "In 14 random cases with no spin in the narrower cells, VASP's r²SCAN+rVV10 gave the saddles' heights over their two ends within 0.008 eV of this program's on average (1.0% of their mean size), and 0.04 eV at worst."], "outcome": "The top is a saddle that was converged on DFT's forces, with a negative curvature along its mode. DFT relaxations from its two sides gave the structures before and after it. Those could stop at 0.05 eV/Å, so either may be a shelf and no true minimum.", "top_above_the_reactants_eV": {"covered": {"rev-vdW-DF2": 1.7, "r²SCAN+rVV10": 1.89, "optB88-vdW": 1.74, "RPBE": 1.54, "range": "0.35 eV, 20% of their mean size (0.19 eV without RPBE)"}}, "rates": {"about": "By transition-state theory, at kT/h over the highest in free energy of the top and the two sides, with no tunnelling, diffusion or count of equivalent paths. Where two fragments meet, a constant is per site, and is to be multiplied by both coverages. The adsorbate's atoms vibrate harmonically on a rigid slab, with imaginary modes and those under 50 cm⁻¹ raised to that, which understates the entropy of what is loosely bound. They leave out the layer's own vibrations and the entropy of its arrangements. The products apart have no energy here, so no rise to them is counted.", "°C": [200, 300, 400], "forward": {"rev-vdW-DF2_zero_point_change_to_the_top_eV": -0.08, "rev-vdW-DF2_prefactor_over_the_top_at_300_°C_per_s": "1.5e+13", "log10_rate_constant_per_s": {"rev-vdW-DF2": [-4.2, -1.1, 1.1], "r²SCAN+rVV10": [-6.2, -2.8, -0.4], "optB88-vdW": [-4.7, -1.5, 0.7], "RPBE": [-2.5, 0.3, 2.3], "range": [3.7, 3.1, 2.7], "range_without_RPBE": [2.0, 1.7, 1.5]}}}, "in_rev-vdW-DF2": {"apart": {"RhCl3*": "Rh to 1 Al and 2 Rh; Cl to 1 Al (×2); Cl to 2 Al; Rh to a spectator's H", "H*": "H to 1 Rh"}, "along_the_path": {"before": {"eV_against_the_top_on_the_structures_mesh": -1.27, "parting_Rh1–Cl2_Å": 2.53, "forming_Cl2–H5_Å": 2.63, "bonded": "Rh to 1 Al and 2 Rh; Cl to 1 Al (×3); H to 1 Rh; Rh to a spectator's H"}, "top": {"eV_against_the_top_on_the_structures_mesh": 0.0, "parting_Rh1–Cl2_Å": 4.06, "forming_Cl2–H5_Å": 1.5, "bonded": "Rh to 2 Al and 1 Rh; Cl to 1 Al (×2); Cl to 1 Rh; H to 1 Rh; Rh to a spectator's H"}, "after": {"eV_against_the_top_on_the_structures_mesh": -0.11, "parting_Rh1–Cl2_Å": 4.45, "forming_Cl2–H5_Å": 1.31, "bonded": "Rh to 2 Al and 1 Rh; Cl to 1 Rh; Cl to 1 Al; Rh to a spectator's H"}}, "at_the_top": {"bonds_to_the_slab_Å": {"Rh1–Al(s)": [2.42, 2.69], "Rh1–Rh(s)": [2.76], "Cl2–Al(s)": [2.62], "Cl3–Rh(s)": [2.54], "Cl4–Al(s)": [2.43], "H5–Rh(s)": [1.97]}, "own_bonds_Å": {"Rh1–Cl3": 2.32, "Rh1–Cl4": 2.34, "Cl2–H5": 1.5}, "bader_charge_e": -1.56, "bader_charges_e": {"Rh1": -0.2, "Cl2": -0.49, "Cl3": -0.47, "Cl4": -0.61, "H5": 0.21}, "work_function_eV": {"the_layer_alone": 4.74, "with_it": 5.17}, "wavenumbers_cm-1": "295i 64 82 89 101 121 147 161 170 180 267 310 322 627 997", "to_the_nearest_spectators_Å": ["Rh1–H(l) 1.68", "H5–H(l) 1.91", "H5–H(l) 2.10"], "structure_Å": "Rh1 0.00 0.00 2.03; Cl2 -2.99 2.66 2.69; Cl3 0.56 2.24 2.22; Cl4 -0.96 -2.01 2.73; H5 -4.09 2.80 1.68; Al(s) 1.01 0.52 -0.11; Al(s) -0.73 -1.94 0.31; Rh(s) -1.63 0.48 -0.15; Al(s) -2.41 2.91 0.14; Rh(s) 0.08 2.94 -0.18; Rh(s) -5.00 2.96 -0.07; H(l) 1.17 -1.05 1.43; H(l) -5.65 3.78 1.20; H(l) -5.43 1.40 0.86"}}, "notes": ["The clean face's top is no saddle."], "doubts": ["Some of these results are doubtful; see the notes after them."], "notes_on_the_results": {"doubts": ["On PET-MAD 18 of 56 starts of RhCl3* broke up, so it may split where it reaches the slab, as most of those starts put it in a ready hole in the layer. Its state is only the lowest that stayed whole.", "In rev-vdW-DF2 3 of 6 starts of RhCl3* on the clean face didn't stay as they were. The lowest of those became RhCl2* + Cl*, 0.70 eV below the given state, which may be short-lived.", "On PET-MAD 102 of 112 starts of RhCl3* on the clean face broke up, so it may split as it lands. Its state is only the lowest that stayed whole."]}, "run_times": ["a search for a fragment's layers with the learned potential PET-MAD (88 atoms): 1,037 s on 16 vCPUs (AMD EPYC).", "anneals by molecular dynamics, and relaxations with a learned potential, and not DFT (76 atoms): 108 s on one shared H100.", "relaxations with a learned potential, and not DFT (76 atoms): 1 s on one shared H100.", "rev-vdW-DF2 relaxation of a slab in our DFT code, 5 runs (76 atoms): 35 to 117 s each on 16 vCPUs (AMD EPYC, Intel Xeon).", "rev-vdW-DF2 single point on a slab in our DFT code, with a search for lower electronic states, 3 runs (76 to 81 atoms): 25 to 360 s each on 16 vCPUs (AMD EPYC, Intel Xeon).", "a search for a fragment's poses with the learned potential PET-MAD (68 atoms): 1,139 s on 16 vCPUs (Intel Xeon).", "a search for a step's saddles with the learned potential PET-MAD, 2 runs (69 to 81 atoms): 1,813 to 1,992 s each on 16 vCPUs (AMD EPYC).", "a search for a fragment's poses among spectators with the learned potential PET-MAD (80 atoms): 470 s on 16 vCPUs (AMD EPYC).", "rev-vdW-DF2 search for a saddle and its ends in our DFT code, with the learned potential PET-MAD choosing the steps (81 atoms): 570 s on 16 vCPUs (AMD EPYC).", "r²SCAN+rVV10 single point on a slab in our DFT code, with a search for lower electronic states, 2 runs (76 to 81 atoms): 78 to 96 s each on 16 vCPUs (AMD EPYC).", "optB88-vdW single point on a slab in our DFT code, with a search for lower electronic states, 2 runs (76 to 81 atoms): 39 to 62 s each on 16 vCPUs (AMD EPYC, Intel Xeon).", "RPBE single point on a slab in our DFT code, with a search for lower electronic states, 2 runs (76 to 81 atoms): 22 to 33 s each on 16 vCPUs (AMD EPYC).", "rev-vdW-DF2 force constants of an adsorbate by finite differences in our DFT code (81 atoms): 229 s on 16 vCPUs (AMD EPYC)."]}